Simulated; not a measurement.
{"formula": "GaAlSb2", "space_group": "P-4m2", "property": "a dopant's or impurity's charge states, levels and formation energy", "of": {"defect": "interstitial Zn"}, "series": ["Guests between the atoms in GaAlSb2 (P-4m2)", "Zn between the atoms in different crystals"], "results": {"r²SCAN+rVV10": {"method": {"name": "r²SCAN+rVV10 supercell at one k-point, searched from several starting structures in PBEsol, with more supplied afterwards, corrected for its size, and set against HSE06's band edges, with the energies of the states that are stable or nearly so from a larger supercell of 96 atoms at four k-points", "program": "VASP 6.6.1 for the supercells and the alignment of the band edges, and our DFT code for the host's permittivities, gap in HSE06 and competing phases, with our own scripts for the search, the relaxations and the size correction", "known_error": "As it's run here, against 10 measured levels of interstitials (all in Si or Ge), this method was 0.08 eV off on average, or 7% of the gap (18% at worst), where guessing mid-gap is 27% off. Any that it didn't find in the gap (2) count as at its edge. That passed our mark. The tests of the method as it's run here weren't blind: the calculation, and our rules for which values count, were refined after results on those cases had been seen, though nothing was fitted to them. Formation energies were checked only for 8 interstitial 3d metals in Si, and were 0.43 eV (16%) from measured ones on average, and mostly too low.", "formation_energies": "They are VASP's, all shifted by under 0.01 eV, which is our DFT code's difference from it on single points at a charge of 0, each with its own elements. That is because VASP's PAW files here are lighter."}, "values": {"host_band_gap_in_HSE06_eV": 1.09, "stable_charges": [2, 0], "further_charges_may_be_stable": true, "transition_levels": [{"charges": "+2/0", "above_valence_band_eV": 0.06, "below_conduction_band_eV": 1.03}], "formation_energy_with_fermi_level_at_valence_band_top_eV": {"+2": 1.19, "0": 1.31}, "formation_energy_with_fermi_level_in_mid_gap_eV": 1.31, "growth_for_these_energies": {"favours_the_defect": "most", "chemical_potentials_from_elements_at_0_K_eV": {"Zn": 0.0}, "in_equilibrium_with": ["elemental Zn"]}}, "bader_charges": {"method": "Bader's partition of r²SCAN+rVV10's density in our DFT code, on VASP's structures and spins, in units of e. They are usually much smaller than formal charges.", "by_the_cell's_charge": {"+2": {"guest": 0.25, "nearest_neighbours": [{"element": "Ga", "count": 1, "mean_charge": 0.35, "in_the_perfect_crystal": 0.4}, {"element": "Al", "count": 2, "mean_charge": 1.78, "in_the_perfect_crystal": 1.84}, {"element": "Sb", "count": 3, "mean_charge": -0.99, "in_the_perfect_crystal": -1.12}]}, "0": {"guest": 0.31, "nearest_neighbours": [{"element": "Ga", "count": 1, "mean_charge": 0.12, "in_the_perfect_crystal": 0.4}, {"element": "Sb", "count": 4, "mean_charge": -1.15, "in_the_perfect_crystal": -1.12}]}}}, "second_code": {"method": "Our DFT code repeated the stable states in r²SCAN+rVV10 as single points on VASP's structures and spins, with its own PAW files and its own energies of the elements. It then searched each for a lower electronic state, with the spin free and the atoms held. The structures, the band edges, any change in a larger supercell and any hydrogen-like estimate are taken from the first calculation, so those aren't checked.", "levels_above_valence_band": {"(+2/0)": {"VASP_eV": 0.06, "dft_eV": 0.08, "difference_as_percent_of_the_gap": 2.4}}, "formation_energy_from_the_elements_in_mid_gap": {"VASP_eV": 1.3, "dft_eV": 1.31, "difference_as_percent": 0.1}, "search_by_charge": {"+2": "It found no state more than 0.05 eV lower.", "0": "It found no state more than 0.05 eV lower."}}}, "HSE06": {"method": {"name": "HSE06 supercell at one k-point, with the atoms relaxed from where r²SCAN+rVV10 left them after a search in PBEsol, and from the structures that were supplied afterwards, and corrected for its size, with r²SCAN+rVV10's changes of energy in a larger supercell of 96 atoms at four k-points", "program": "Our DFT code, after the semilocal runs in VASP 6.6.1, with our own scripts for the search, the relaxations and the size correction", "known_error": "As it's run here, against 9 measured levels of interstitials (all in Si or Ge), this method was 0.13 eV off on average, or 12% of the gap (28% at worst), where guessing mid-gap is 26% off. Any that it didn't find in the gap (2) count as at its edge. That missed our pass mark, since it lacked over a fifth of the levels. It gave no value for 1 more. The tests of the method as it's run here weren't blind: the calculation, and our rules for which values count, were refined after results on those cases had been seen, though nothing was fitted to them."}, "values": {"host_band_gap_eV": 1.09, "stable_charges": [1, 0], "further_charges_may_be_stable": true, "transition_levels": [{"charges": "+1/0", "above_valence_band_eV": 0.38, "below_conduction_band_eV": 0.71}], "capture_of_a_carrier": {"charge_before": 1, "captures": "electron", "zero_phonon_line_eV": 0.71, "relaxation_energy_eV": 0.58, "mean_phonon_energy_meV": null, "huang_rhys_factor": null, "classical_barrier_to_nonradiative_capture_eV": null, "emission_peak_if_radiative_eV": null, "emission_width_at_300_K_eV": null}}}, "DD-RSH-CAM": {"method": {"name": "DD-RSH-CAM supercell at one k-point, with the atoms relaxed from where r²SCAN+rVV10 left them after a search in PBEsol, and from the structures that were supplied afterwards, and corrected for its size, with r²SCAN+rVV10's changes of energy in a larger supercell of 96 atoms at four k-points", "program": "Our DFT code, after the semilocal runs in VASP 6.6.1, with our own scripts for the search, the relaxations and the size correction", "known_error": "As it's run here, against 9 measured levels of interstitials (all in Si or Ge), this method was 0.23 eV off on average, or 20% of the gap (54% at worst), and mostly too high, where guessing mid-gap is 26% off. Any that it didn't find in the gap (2) count as at its edge. That missed our pass mark, since it lacked over a fifth of the levels. It gave no value for 1 more. The tests of the method as it's run here weren't blind: the calculation, and our rules for which values count, were refined after results on those cases had been seen, though nothing was fitted to them."}, "values": {"host_band_gap_eV": 1.16, "stable_charges": [1, 0], "further_charges_may_be_stable": true, "transition_levels": [{"charges": "+1/0", "above_valence_band_eV": 0.49, "below_conduction_band_eV": 0.67}], "capture_of_a_carrier": {"charge_before": 1, "captures": "electron", "zero_phonon_line_eV": 0.67, "relaxation_energy_eV": 0.55, "mean_phonon_energy_meV": null, "huang_rhys_factor": null, "classical_barrier_to_nonradiative_capture_eV": null, "emission_peak_if_radiative_eV": null, "emission_width_at_300_K_eV": null}}}}, "agreement": "The functionals r²SCAN+rVV10, HSE06 and DD-RSH-CAM agree that this defect can turn positive (a donor level), but not on its charges: in r²SCAN+rVV10 it is stable at a charge of +2 and 0; in HSE06 and DD-RSH-CAM at +1 and 0. A level counts here however deep it is, and needn't dope the crystal. Further charges may be stable in each. The one level that can be compared is (+1/0): HSE06 and DD-RSH-CAM put it 35% and 42% of the way up their gaps, and differ by 7% of the gap. These results aren't independent: they share the structures that were supplied, the hybrids otherwise start from r²SCAN+rVV10's structures and spins, or from each other's, and try no other charge, and r²SCAN+rVV10 takes HSE06's band edges.", "formation_energy_from_the_elements_in_mid_gap": {"about": "The guest comes from its element at 0 K, and any atom that it replaces returns to its own, so no compound limits their chemical potentials. The Fermi level is in the middle of HSE06's gap, and each method has its own lowest charge there. The elements have r²SCAN's structures and magnetic orders in each method, but for weak moments and moves worth under 0.05 eV, and any change that r²SCAN found in a larger supercell is added in each. Unless it's noted otherwise, the r²SCAN and rev-vdW-DF2 values are VASP's, shifted by our DFT code's difference from it on single points in r²SCAN. The HSE06 value comes from the same code and supercells as its levels, with no dispersion forces. The rev-vdW-DF2 value comes from single points in VASP on r²SCAN's structures and spins, at each charge within 0.5 eV of the lowest in r²SCAN. HSE06's and rev-vdW-DF2's formation energies haven't been checked against measurements.", "r²SCAN+rVV10": {"program": "VASP, shifted towards our DFT code", "charge": 0, "energy_eV": 1.31}, "HSE06": {"program": "our DFT code", "charge": 0, "energy_eV": 1.27, "by_charge_with_fermi_level_at_valence_band_top_eV": {"+1": 0.89, "0": 1.27}}, "rev-vdW-DF2": {"program": "VASP, shifted towards our DFT code", "charge": 0, "energy_eV": 1.07}, "agreement": {"on_the_sign": "they agree", "spread_eV": 0.24, "spread_as_percent_of_the_mean_size": 20}}, "explaining_quantities": {"about": "These are for the first supercell, and the charges that came out stable, except those whose energy is only an estimate. Each functional relaxes from the last one's structure, and stops once it's predicted to gain under 8 meV more (16 in r²SCAN, after its first step), so distances may be a few hundredths of an Å off its own minimum, or still the last one's. One k-point can split bonds that should be equal, by as much as 6% for a soft centre in a narrow gap, and so a splitting of that size doesn't show a real distortion. A guest's move off its site may be false too. Orbitals are Kohn–Sham ones at the supercell's one k-point, which misses the band edges, and count from that functional's own valence-band top with no correction for the cell's charge, so they aren't transition levels. The nearest atoms needn't all be bonded.", "host_band_edges_on_r²SCAN+rVV10's_structure_with_the_mean_potentials_aligned": {"r²SCAN+rVV10": {"valence_band_top_eV": 0.0, "conduction_band_bottom_eV": 0.73}, "HSE06": {"valence_band_top_eV": -0.23, "conduction_band_bottom_eV": 0.86}}, "host_static_permittivity_in_r²SCAN_principal_values": [13.6, 13.6, 13.6], "r²SCAN+rVV10": {"moments_and_shares": "within VASP's atomic spheres", "by_charge": {"+2": {"nearest_atoms_Å": {"Sb": [2.66, 2.66, 2.68], "Al": [2.68, 2.68], "Ga": [2.69]}, "largest_move_of_a_host_atom_Å": 0.2, "the_cell's_moment_μB": 0, "highest_filled_orbital": {"eV": -0.25, "percent_on_the_guest": 1}, "lowest_empty_orbital": {"eV": 0.69, "percent_on_the_guest": 27}}, "0": {"no_atom_moved_in_this_functional": true, "nearest_atoms_Å": {"Sb": [2.57, 2.7, 2.71, 2.73], "Ga": [2.66]}, "largest_move_of_a_host_atom_Å": 2.5, "the_cell's_moment_μB": 0, "highest_filled_orbital": {"eV": -0.15, "percent_on_the_guest": 2}, "lowest_empty_orbital": {"eV": 1.38, "percent_on_the_guest": 2}}}}, "HSE06": {"moments_and_shares": "Hirshfeld's and Voronoi's, in our DFT code", "by_charge": {"+1": {"no_atom_moved_in_this_functional": true, "nearest_atoms_Å": {"Ga": [2.74, 2.75], "Al": [2.74, 2.74], "Sb": [3.04, 3.05, 3.07, 3.09, 3.1, 3.13]}, "largest_move_of_a_host_atom_Å": 0.13, "the_cell's_moment_μB": 1, "moment_on_the_guest_μB": 0.26, "highest_filled_orbital": {"eV": 0.2, "percent_on_the_guest": 24}, "lowest_empty_orbital": {"eV": 0.72, "percent_on_the_guest": 25}}, "0": {"nearest_atoms_Å": {"Sb": [2.57, 2.72, 2.73, 2.75], "Ga": [2.66]}, "largest_move_of_a_host_atom_Å": 2.49, "the_cell's_moment_μB": 0, "highest_filled_orbital": {"eV": -0.18, "percent_on_the_guest": 2}, "lowest_empty_orbital": {"eV": 1.76, "percent_on_the_guest": 1}}}}, "DD-RSH-CAM": {"moments_and_shares": "Hirshfeld's and Voronoi's, in our DFT code", "by_charge": {"+1": {"nearest_atoms_Å": {"Ga": [2.75, 2.76], "Al": [2.76, 2.76], "Sb": [3.05, 3.05, 3.07, 3.09, 3.1, 3.13]}, "largest_move_of_a_host_atom_Å": 0.15, "the_cell's_moment_μB": 1, "moment_on_the_guest_μB": 0.26, "highest_filled_orbital": {"eV": 0.27, "percent_on_the_guest": 24}, "lowest_empty_orbital": {"eV": 0.83, "percent_on_the_guest": 25}}, "0": {"nearest_atoms_Å": {"Sb": [2.59, 2.73, 2.74, 2.76], "Ga": [2.68]}, "largest_move_of_a_host_atom_Å": 2.5, "the_cell's_moment_μB": 0, "highest_filled_orbital": {"eV": -0.18, "percent_on_the_guest": 2}, "lowest_empty_orbital": {"eV": 1.76, "percent_on_the_guest": 1}}}}}, "structure": {"host": {"relaxed_in": "r²SCAN+rVV10", "relaxed_by": "our DFT code", "cell": {"a": 4.338, "c": 6.129}, "sites": [["Ga", "1a", 0, 0, 0], ["Al", "1c", 0.5, 0.5, 0.5], ["Sb", "2g", 0, 0.5, 0.2487]], "starting_structure": "an ordered model of a disordered alloy, made by putting other elements into a structure from the Materials Project or the Crystallography Open Database and relaxing it with the learned potential PET-OMat"}, "defect_in_r²SCAN+rVV10": {"supercell_vectors_Å": [[-4.338, -8.677, -6.129], [4.338, -8.677, 6.129], [-8.677, 4.338, 6.129]], "the_16_nearest_atoms_from_the_guest_by_charge_Å": {"+2": [["Sb", 0.0, 1.12, -2.41], ["Sb", 2.27, -1.13, 0.82], ["Sb", -2.28, -1.16, 0.79], ["Al", 2.29, 1.11, -0.82], ["Al", -2.3, 1.08, -0.83], ["Ga", -0.02, -1.17, 2.42], ["Ga", -0.01, 3.2, 2.28], ["Sb", -2.17, 3.21, 0.74], ["Sb", -0.01, 1.06, 3.83], ["Sb", 2.17, 3.24, 0.77], ["Sb", 0.0, -3.24, -2.33], ["Al", 2.15, -3.28, -0.78], ["Ga", 0.0, -1.11, -3.88], ["Al", -2.18, -3.31, -0.82], ["Sb", -0.02, -3.36, 3.83], ["Sb", 4.4, 1.07, -2.38]], "0": [["Sb", -2.09, 0.01, -1.48], ["Ga", 2.19, 0.01, 1.51], ["Sb", 0.1, 2.19, 1.59], ["Sb", 0.1, -2.18, 1.61], ["Sb", 2.31, 0.03, -1.46], ["Ga", -4.22, 0.01, 0.07], ["Al", -2.08, -2.15, -2.99], ["Al", -2.08, 2.16, -2.98], ["Al", 2.3, -2.16, -2.97], ["Al", -2.03, 2.17, 3.16], ["Ga", 0.14, -4.33, 0.1], ["Al", -2.04, -2.16, 3.18], ["Ga", 0.11, 4.35, 0.08], ["Al", 2.29, 2.21, -2.97], ["Al", 2.27, -2.21, 3.19], ["Al", 2.26, 2.24, 3.2]]}}}, "notes": {"on all the methods": ["Charges from +2 to 0 were calculated, in a supercell of 48 atoms whose images lie 11.5 Å apart. There, at one mean-value k-point, away from Γ, VASP relaxed 94 defect structures with PBEsol, and then, with r²SCAN+rVV10, the best at each charge that the defect held. A relaxation stops, often at its first step in the second functional, once it is predicted to gain under 4 meV more in the first or 8 meV in the second (16 after its first step), and that gain is counted. One that runs out of steps may have up to 50 meV left. The size correction (after Kumagai and Oba) uses a static permittivity of 13.6. Of the structures in PBEsol, 72 began from random places, at charges of +2, +1 and 0. An earlier best structure at each such charge was also relaxed further in PBEsol, towards a tolerance of 0.2 meV. Where PBEsol left other forms near the best there, the lowest few were relaxed in r²SCAN+rVV10 too. Last, two in PBEsol began from the best structure of a nearby charge. That stage, with its finds carried to nearby charges, lowered the first supercell's own state by 0.07 eV at +2. Since the first supercell's size can decide between close structures, two more of them, at charges of +2 and 0, were relaxed in r²SCAN+rVV10 in a larger one too. No clearly lower state came of that. After all that, two more structures were supplied, since other runs of ours suggested a lower state or a further stable charge. At +1 and 0 there were two that we had reached by relaxations, at this charge or others, from a structure that our searches by DFT had found for another guest in this crystal. Each was relaxed in r²SCAN+rVV10 in the first supercell and, if it was sound there, in the larger one, which decides. That lowered r²SCAN+rVV10's own state by 0.45 eV at 0. At +1 it came to no usable end in r²SCAN+rVV10. Each form that we had reached so was also tried in PBEsol at any nearby charge where it seemed promising, and only the best were supplied.", "But for what was supplied, only its likeliest places and some random ones were calculated, so a lower one may have been missed.", "A guest that takes a host atom's site, and leaves that atom between the others, can count as this defect too, but the search often misses such forms. The values aren't compared with those of the two as separate defects, which may cost less.", "At a charge of 0 it has in effect taken one Ga's site in the first supercell, so the atom without a site is the host's.", "Only the nearest neighbours are listed, so longer bonds may be left out.", "Every value leaves out spin–orbit coupling, which in r²SCAN+rVV10 narrows the host's gap by 0.21 eV (28%).", "The host was relaxed with its symmetry kept. On a coarser k-mesh that both codes took, VASP's gap with the supercell's PAW files differs from our DFT code's in HSE06 by +0.032 eV (+2.9%), and in DD-RSH-CAM by +0.132 eV (+11.2%). The conduction-band bottom is set by our DFT code's gap, so depths below it from VASP's cells would change by as much against VASP's own.", "DD-RSH-CAM's share of exact exchange comes from the electronic permittivity in r²SCAN, and wasn't made self-consistent. Fitted to the screening in the random-phase approximation on r²SCAN's bands, its inverse range is 1.15 Å⁻¹.", "The search can still miss a lower structure. In 91 settled defects of a random sample, twelve further random starting structures at each charge that they held lowered the least energy at some Fermi level by over 0.1 eV in 11, in r²SCAN's first supercell. The median of those falls was 0.4 eV (17% of the gap), and the largest 1.9 eV. Counting unstable charges too, 27 of 424 states fell by over 0.1 eV. This record's search had one more round than was tested there, and how often that still misses a structure wasn't measured.", "At a charge of +2, the search's last stage replaced its earlier state, for a gain of under 0.5 eV. That earlier state could still be the lower in a larger supercell or a hybrid.", "To scale any error here, 0.1 eV is 9.1% of this crystal's gap in HSE06. The tests and other runs of ours that the methods' notes cite mostly used earlier builds of the programs."], "on r²SCAN+rVV10": ["Aligned by the mean electrostatic potential, HSE06's valence-band top lies 0.23 eV below r²SCAN+rVV10's, and its conduction-band bottom 0.13 eV above r²SCAN+rVV10's, whose gap is 0.73 eV with the supercell's settings. Unless it is said below, a deep level stays put while those edges move, so its depth changes by that edge's shift.", "With r²SCAN+rVV10, VASP also relaxed the states that are stable or nearly so in a larger supercell, of 96 atoms whose images lie 15.0 Å apart, and corrected them likewise. That changed their energies by −0.02 eV at +2, −0.04 eV at +1, −0.40 eV at +1 with the electron trapped and +0.02 eV at 0. In that cell they and the perfect crystal were last relaxed with four k-points in place of one, which by itself changed their energies by up to 0.04 eV, except that a state with a trapped or a widely spread carrier kept one, and takes that change from a state without it. The results include those changes, while the structures are the first cell's. Any other charge takes the change of the nearest one that was repeated without a trapped carrier. Counting from the valence-band top, the first cell alone gave (+2/0) at 0.04 eV.", "The level (+2/0) takes more than one electron at once, but there the charge +1 lies 0.02 eV higher with its electron self-trapped (and its self-interaction taken out), so near that a negative U isn't shown.", "At a charge of +2, it has 3 Sb at 2.66 Å, 2 Al at 2.68 Å and 1 Ga at 2.69 Å. At a charge of 0, it has 4 Sb at 2.57 to 2.73 Å and 1 Ga at 2.66 Å, and one Ga atom has moved 2.5 Å away from it.", "No run was made at a negative charge, since the search stops where PBEsol shows no level of the defect's own for more electrons, so such a state isn't ruled out. That near the valence-band top, and at so high a charge, (+2/0) may not lie in the gap at all, given the error of the correction for the cell's size. No sure result came of the search for a distortion that traps an electron at a charge of +2, so a lower state at a charge of +1 may have been missed.", "With the Fermi level at the valence-band top, the formation energy is 1.27 eV at a charge of +1. By these runs that charge is never stable.", "The level (+2/0) lies inside r²SCAN's own valence band, and would leave the gap if it moved with that edge to HSE06's.", "The chemical potentials rest on energies at 0 K in r²SCAN+rVV10, by our DFT code, of the elements, the host and any competing phases, each relaxed within its symmetry and searched for lower magnetic states in small cells. Those phases were picked from lists of known and predicted crystals by earlier calculations and learned potentials' estimates, so one may have been missed. Unmeasured cells that seem to be only the host with a little of the guest weren't counted."], "on HSE06": ["Our DFT code then relaxed the perfect cell and six of the defect's structures in HSE06, on the same lattice but without dispersion forces. The perfect cell's atoms moved by up to 0.01 Å, which gained 0.00 eV, and the defect's structures were given the same moves beforehand. The valence-band top and the gap of 1.09 eV are HSE06's by our DFT code for the crystal's own cell, whose atoms were relaxed likewise, but on a k-mesh and with its symmetry kept. That hardly changed the gap.", "At each structure's end our DFT code searched for a lower electronic state, with the net spin free. The atoms were held in that search, so it can miss a state that is lower only once they have moved. For the states that count it found none more than 0.03 eV lower.", "Last, this hybrid relaxed the defect straight from each supplied structure. At 0 that gave the state that counts, whose gain on relaxing is from there. At +1 that came to no usable end.", "With r²SCAN+rVV10, VASP also relaxed the states that are stable or nearly so in a larger supercell, of 96 atoms whose images lie 15.0 Å apart, and corrected them likewise. That changed their energies by −0.02 eV at +2, −0.40 eV at +1 and +0.02 eV at 0. In that cell they and the perfect crystal were last relaxed with four k-points in place of one, which by itself changed their energies by up to 0.04 eV, except that a state with a trapped or a widely spread carrier kept one, and takes that change from a state without it. HSE06 wasn't run in that cell, and its energies at those charges are given the same changes. Any other charge takes the change of the nearest one that was repeated without a trapped carrier. Where its own electron is spread and not trapped, that state takes the change of the one without it.", "As the Fermi level rises through the gap, the defect's charge goes from +1 to 0. (+1/0) lies 0.38 eV above the valence-band top and 0.71 eV below the conduction-band bottom. No negative state was found to be stable in the gap.", "Counting from the valence-band top, the study from r²SCAN+rVV10's energies, in the same gap, has (+2/0) at 0.06 eV.", "At a charge of +1, with one unpaired electron, it has 2 Ga at 2.74 Å, 2 Al at 2.74 Å and 6 Sb at 3.04 to 3.13 Å. At a charge of 0, it has 4 Sb at 2.57 to 2.75 Å and 1 Ga at 2.66 Å, and one Ga atom has moved 2.5 Å away from it.", "At a charge of +2 it can rearrange, but the best such structure that was found misses being stable by 0.34 eV where it comes nearest: it has 3 Sb at 2.66 Å, 2 Al at 2.69 Å and 1 Ga at 2.70 Å.", "The defect's own relaxation in HSE06 gained 0.01 eV at +2, 0.00 eV at +1 and 0.01 eV at 0.", "At a charge of +1 the defect can capture an electron from the conduction-band bottom, which frees 0.71 eV. The atoms then rearrange, by 28.9 amu^½ Å in mass-weighted distance, and give 0.58 eV to phonons, so the emission peaks at 0.13 eV. An atom moves by 1.5 Å or more, even to the nearest copy of the final structure. Any error in HSE06's gap passes into these energies. So this capture's relaxation may include a step from one well to another, which one pair of parabolas doesn't describe, and no phonon energy, Huang–Rhys factor, barrier or width is given. By these energies so much of what the capture frees goes to phonons that it would hardly give light, so its peak is only for information. This hybrid's light, as it's calculated here, wasn't checked against measurement. This capture's relaxation rests on one k-point in the first supercell, and has no usable check on more. The guest has a host atom's site at a charge of 0 but not at +1, so the zero-phonon line and any relaxation energy include that rearrangement, which a capture may not bring about.", "No run was made at a negative charge, since the search stops where PBEsol shows no level of the defect's own for more electrons, so such a state isn't ruled out. No sure result came of the search for a distortion that traps an electron at a charge of +2, so a lower state at a charge of +1 may have been missed."], "on DD-RSH-CAM": ["Our DFT code then relaxed the perfect cell and six of the defect's structures in DD-RSH-CAM, on the same lattice but without dispersion forces. The perfect cell's atoms moved by up to 0.02 Å, which gained 0.02 eV, and the defect's structures were given the same moves beforehand. The valence-band top and the gap of 1.16 eV are DD-RSH-CAM's by our DFT code for the crystal's own cell, whose atoms were relaxed likewise, but on a k-mesh and with its symmetry kept. That narrowed the gap by 0.01 eV. DD-RSH-CAM's share of exact exchange falls from 100% at short range to 8% at long range, which is the inverse of the crystal's electronic permittivity, and is half way between at 0.4 Å.", "At each structure's end our DFT code searched for a lower electronic state, with the net spin free. The atoms were held in that search, so it can miss a state that is lower only once they have moved. For the states that count it found none more than 0.03 eV lower.", "Last, this hybrid relaxed the defect straight from each supplied structure. At 0 that gave the state that counts, whose gain on relaxing is from there. At +1 that came to no usable end.", "With r²SCAN+rVV10, VASP also relaxed the states that are stable or nearly so in a larger supercell, of 96 atoms whose images lie 15.0 Å apart, and corrected them likewise. That changed their energies by −0.02 eV at +2, −0.40 eV at +1 and +0.02 eV at 0. In that cell they and the perfect crystal were last relaxed with four k-points in place of one, which by itself changed their energies by up to 0.04 eV, except that a state with a trapped or a widely spread carrier kept one, and takes that change from a state without it. DD-RSH-CAM wasn't run in that cell, and its energies at those charges are given the same changes. Any other charge takes the change of the nearest one that was repeated without a trapped carrier. Where its own electron is spread and not trapped, that state takes the change of the one without it.", "As the Fermi level rises through the gap, the defect's charge goes from +1 to 0. (+1/0) lies 0.49 eV above the valence-band top and 0.67 eV below the conduction-band bottom. No negative state was found to be stable in the gap.", "Counting from the valence-band top, the study from r²SCAN+rVV10's energies, in HSE06's gap of 1.1 eV, has (+2/0) at 0.06 eV. That puts (+2/0) 1.04 eV below HSE06's conduction-band bottom.", "At a charge of +1, with one unpaired electron, it has 2 Ga at 2.76 Å, 2 Al at 2.76 Å and 6 Sb at 3.05 to 3.13 Å. At a charge of 0, it has 4 Sb at 2.59 to 2.76 Å and 1 Ga at 2.68 Å, and one Ga atom has moved 2.5 Å away from it.", "At a charge of +2 it can rearrange, but the best such structure that was found misses being stable by 0.39 eV where it comes nearest: it has 3 Sb at 2.67 Å, 1 Ga at 2.70 Å and 2 Al at 2.70 Å.", "The defect's own relaxation in DD-RSH-CAM gained 0.02 eV at +2, 0.01 eV at +1 and 0.02 eV at 0.", "At a charge of +1 the defect can capture an electron from the conduction-band bottom, which frees 0.67 eV. The atoms then rearrange, by 29.0 amu^½ Å in mass-weighted distance, and give 0.55 eV to phonons, so the emission peaks at 0.12 eV. An atom moves by 1.5 Å or more, even to the nearest copy of the final structure. Any error in DD-RSH-CAM's gap passes into these energies. So this capture's relaxation may include a step from one well to another, which one pair of parabolas doesn't describe, and no phonon energy, Huang–Rhys factor, barrier or width is given. By these energies so much of what the capture frees goes to phonons that it would hardly give light, so its peak is only for information. This hybrid's light, as it's calculated here, wasn't checked against measurement. This capture's relaxation rests on one k-point in the first supercell, and has no usable check on more. The guest has a host atom's site at a charge of 0 but not at +1, so the zero-phonon line and any relaxation energy include that rearrangement, which a capture may not bring about.", "No run was made at a negative charge, since the search stops where PBEsol shows no level of the defect's own for more electrons, so such a state isn't ruled out. No sure result came of the search for a distortion that traps an electron at a charge of +2, so a lower state at a charge of +1 may have been missed."]}, "run_times": ["HSE06 single point, with a search for lower states, in our DFT code (48 atoms): 128 s on 8 vCPUs (AMD EPYC).", "HSE06 relaxation, with a search for lower states, in our DFT code, 5 runs (48 to 49 atoms): 73 to 820 s each on 8 vCPUs (AMD EPYC, Intel Xeon).", "HSE06 band edges of the host in our DFT code (4 atoms): 7 s on 16 vCPUs (AMD EPYC).", "HSE06 relaxation of the host's own cell in our DFT code (4 atoms): 20 s on 8 vCPUs (Intel Xeon).", "HSE06 band edges of the host in our DFT code (4 atoms): 28 s on 8 vCPUs (Intel Xeon).", "DD-RSH-CAM single point, with a search for lower states, in our DFT code (48 atoms): 149 s on 8 vCPUs (AMD EPYC).", "DD-RSH-CAM relaxation, with a search for lower states, in our DFT code, 5 runs (48 to 49 atoms): 109 to 1,370 s each on 8 vCPUs (AMD EPYC, Intel Xeon).", "DD-RSH-CAM band edges of the host in our DFT code (4 atoms): 7 s on 16 vCPUs (AMD EPYC).", "DD-RSH-CAM relaxation of the host's own cell in our DFT code (4 atoms): 11 s on 8 vCPUs (AMD EPYC).", "DD-RSH-CAM band edges of the host in our DFT code (4 atoms): 43 s on 8 vCPUs (Intel Xeon).", "HSE06 relaxation, with a search for lower states, in our DFT code, 3 runs (49 atoms): 12 to 16 s each on one H100.", "HSE06 single point, with a search for lower states, in our DFT code (49 atoms): 25 s on one H100.", "DD-RSH-CAM relaxation, with a search for lower states, in our DFT code, 3 runs (49 atoms): 18 to 20 s each on one H100.", "DD-RSH-CAM single point, with a search for lower states, in our DFT code (49 atoms): 11 s on one H100.", "HSE06 single point of a reference in our DFT code (2 atoms): 15 s on 8 vCPUs (AMD EPYC).", "r²SCAN+rVV10 single point, with a search for lower states, in our DFT code, 3 runs (48 to 49 atoms): 31 to 74 s each on 8 vCPUs (AMD EPYC, Intel Xeon).", "r²SCAN+rVV10 single point of a reference in our DFT code (2 atoms): 6 s on 8 vCPUs (AMD EPYC)."]}